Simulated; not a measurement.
{"formula": "NaIBr4", "space_group": "C2/c", "property": "band gap", "method": {"name": "HSE06, without phonons or spin–orbit coupling, but for the values that name the coupling", "program": "dft", "known_error": "In our tests on 150 semiconductors to which it gave 1 to 4 eV, HSE06 missed the measured gap by 0.3 eV on average, and was up to about 1 eV too narrow in ionic ones."}, "notes": ["HSE06's band edges were sought on its k-mesh, at points where the ground state's bands lie at or near their edges, and where its own levels pointed to a narrower gap. So a place that symmetry doesn't fix is usually taken from those bands, and is only rough.", "The change that spin–orbit coupling makes to the gap is from HSE06 made self-consistent with it.", "In our tests on 16 gaps under 4 eV, HSE06 with the coupling was 0.2 eV narrower than measured on average, and it can be 1 eV narrower in an ionic crystal.", "Coordinates of k are in the reciprocal axes of the conventional cell."], "caution": "The crystal's structure or ground state is in some doubt; see the notes after the results.", "structure": {"cell": {"a": 8.027, "b": 14.82, "c": 7.883, "beta": 118.96}, "sites": [["Na", "4e", 0, 0.0607, 0.25], ["I", "4e", 0, 0.5654, 0.25], ["Br", "8f", 0.2383, 0.0685, 0.6841], ["Br", "8f", 0.2499, 0.1915, 0.2119]], "relaxed_in": "r²SCAN+rVV10", "starting_structure": "a calculated one from the Open Quantum Materials Database"}, "values": {"band_gap_eV": 2.73, "gap_type": "indirect, but nearly direct", "valence_top_at": "near k = (0.11, 1, −0.44)", "conduction_bottom_at": "near k = (0.05, 1, −0.25)", "least_direct_gap_eV": 2.74, "least_direct_gap_at": "near k = (0.11, 1, −0.44)", "band_gap_with_spin_orbit_eV": 2.59, "gap_type_with_spin_orbit": "indirect", "least_direct_gap_with_spin_orbit_eV": 2.62}, "ground_state": {"method": "r²SCAN+rVV10", "program": "dft", "energy_above_hull_meV_per_atom": 20, "band_gap_eV": 1.99, "band_gap_with_spin_orbit_eV": 1.87, "magnetic_order": "none"}, "notes_on_the_results": {"notes": ["At their nearest, the two edges' k-points lie 0.16 Å⁻¹ apart.", "The remaining notes are on the crystal's structure and ground state.", "The crystal's relaxation moved far from the starting structure."]}, "run_times": {"this_property": ["HSE06 single point with band energies, 2 runs (12 atoms): 15 s (12 k-points, bands at 3 k-points) and 26 s (3×3×3 k-mesh, bands at 8 k-points) on 16 vCPUs (AMD EPYC).", "HSE06+SOC single point with band energies (12 atoms, 12 k-points, bands at 3 k-points): 2.8 min on 16 vCPUs (Intel Xeon).", "Together these used 56 vCPU-minutes."]}}